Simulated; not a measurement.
{"material": "amorphous Fe₃₉Co₃₁B₂₀Ta₁₀", "nominal_atomic_percent": {"B": 20.0, "Co": 31.0, "Fe": 39.0, "Ta": 10.0}, "how_its_cells_were_made": "The learned potential PET-OMat-S 1.0 cooled 4 melts of about 100 atoms (starting temperature 3500 to 3700 K) at 95 to 100 K/ps, with its pressure corrected to DFT's, to 45% of their starting temperature, and then to 300 K in a few ps. VASP, in r²SCAN at one k-point, with collinear spin from a ferromagnetic start, then relaxed each glass's atoms and volume at 0 K. So fast a quench leaves more disorder than a real glass has, and the composition may really crystallise or unmix.", "cell": "Number 3 of 4. One cell's values scatter about the glass's.", "atoms_in_the_cell": {"B": 20, "Co": 30, "Fe": 38, "Ta": 10}, "structure": {"method": "A learned potential's quench, relaxed in r²SCAN by VASP.", "cubic_cell_side_angstrom": 10.199, "positions_angstrom": {"B": [[3.49, 1.13, 2.11], [2.4, 10.16, 4.88], [3.13, 7.15, 5.73], [9.56, 2.55, 9.42], [9.28, 9.35, 1.92], [9.59, 1.1, 6.63], [6.28, 2.15, 1.11], [3.74, 7.53, 0.3], [7.29, 4.55, 8.21], [8.67, 4.29, 3.94], [0.86, 9.18, 1.54], [4.83, 7.12, 6.32], [2.33, 3.3, 7.09], [4.9, 3.18, 4.82], [6.39, 9.97, 6.47], [0.49, 5.73, 1.48], [9.93, 4.23, 5.14], [8.51, 1.01, 9.59], [9.85, 5.85, 7.72], [6.76, 1.33, 9.72]], "Co": [[0.32, 5.31, 3.42], [1.86, 8.24, 10.16], [7.79, 7.64, 0.82], [0.75, 7.46, 8.21], [8.48, 4.89, 6.42], [4.16, 2.41, 6.62], [0.19, 3.06, 6.86], [9.68, 7.36, 2.08], [2.1, 2.59, 2.15], [8.49, 6.36, 4.23], [2.24, 4.73, 1.88], [7.13, 5.4, 10.09], [6.59, 6.27, 5.84], [8.2, 8.03, 5.82], [10.04, 9.27, 6.87], [2.1, 5.8, 10.06], [0.04, 0.97, 8.5], [5.82, 8.36, 7.51], [9.2, 4.35, 8.76], [6.6, 4.29, 4.2], [4.2, 9.26, 9.35], [4.1, 6.58, 2.03], [5.67, 7.27, 9.82], [3.56, 1.48, 8.66], [5.62, 5.7, 7.99], [6.63, 0.41, 3.26], [5.68, 0.73, 8.07], [6.71, 9.36, 9.65], [4.81, 6.68, 4.3], [9.09, 0.65, 3.31]], "Fe": [[0.5, 1.03, 4.94], [1.74, 3.71, 5.02], [7.67, 0.34, 1.22], [0.12, 2.91, 3.33], [3.99, 2.91, 0.71], [2.48, 5.97, 4.0], [7.88, 8.56, 3.34], [9.81, 6.28, 9.95], [4.32, 0.04, 3.68], [6.14, 3.76, 6.56], [7.92, 3.0, 0.29], [2.0, 9.71, 8.39], [10.16, 3.89, 0.9], [1.69, 0.34, 2.96], [8.55, 2.55, 5.16], [5.97, 1.45, 5.32], [7.99, 9.88, 7.78], [8.16, 0.15, 5.37], [4.15, 4.39, 3.22], [4.98, 0.66, 0.74], [4.47, 5.31, 0.15], [1.95, 1.24, 6.73], [3.09, 8.3, 3.99], [6.09, 4.16, 1.59], [3.69, 4.19, 8.46], [1.8, 7.19, 2.05], [3.14, 1.93, 4.4], [3.19, 9.18, 1.68], [1.49, 5.01, 7.87], [4.09, 9.98, 6.34], [5.18, 2.24, 2.92], [6.52, 6.35, 2.78], [1.93, 8.74, 6.24], [8.46, 5.14, 1.95], [5.94, 8.68, 4.87], [5.71, 3.16, 9.19], [7.84, 2.66, 2.69], [2.3, 0.68, 0.35]], "Ta": [[0.73, 6.44, 5.81], [9.65, 9.06, 9.77], [3.82, 4.97, 6.0], [0.3, 8.67, 4.06], [7.92, 7.06, 8.22], [5.61, 8.61, 1.86], [7.88, 2.29, 7.71], [1.61, 2.94, 9.4], [3.34, 7.12, 8.11], [10.14, 1.29, 1.13]]}}, "density": {"method": "The volume that VASP's r²SCAN gave after the learned potential's quench.", "known_error": "Against 31 measured amorphous metals it was 3% high on average, and its root-mean-square error in a change was 9%.", "g_per_cm3": 9.26}}